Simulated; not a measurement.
{"material": "Ti on Cd₂SeTe(001)", "family": "semiconductors under one contact", "design": {"semiconductor": "Cd2SeTe", "face": "(001)", "contact": "Ti"}, "name": "Ti on Cd₂SeTe(001)", "semiconductor": "Cd2SeTe", "semiconductor_face": "(001)", "contact": "Ti", "contact_structure": "hcp", "contact_space_group": "P6_3/mmc", "spin": "none, so any magnetic order is left out", "terminating_element": null, "segregated_element": null, "method": "Periodic cells of alternating semiconductor and contact, each with two interfaces and its own orientation of the contact, which takes the strain. The learned potential PET-MAD chose each cell's endings and arrangement. Our DFT code then relaxed all but the semiconductor's middle in r²SCAN (PAW, 480 eV). A barrier joins r²SCAN's Fermi level to the bulk's HSE06 band edges through the electrostatic potential in that middle, with spin–orbit coupling in the valence edge. It and the interface energy are means of the cell's two interfaces. The interface energy is against the bulk semiconductor and the strained contact, whose strain energy is the learned potential's, at the chemical potentials given, which are in the middle of any range that is left free, and against the pure element for any added atoms. That with no reservoir has each cell at the potentials that favour it least, of those that the two crystals allow with the difference between the two mixed elements held as given. A relaxation has settled once its forces are under 0.12 eV/Å and the next step promises under 0.03 eV, or once they are under 0.35 eV/Å and two steps have gained under 0.03 eV.", "check_against_measurements": {"summary": "The calculated electron barriers were compared with 84 published values, for cleanly laid metals and a few silicides on 16 semiconductors, and their difference between two semiconductors under one contact was 0.42 eV off (root mean square), or 0.38 eV without two partly finished cases. Diamond, SiC, GaN and ZnO were then set aside, as their barriers had been 0.6 to 1.2 eV off in separate checks of changing the contact, and on the other eleven it was 0.30 eV off, against 0.58 eV for predicting none, with barriers that were 0.16 eV too low on average, and nearly 0.4 eV on ZnS, ZnTe and CdTe. The difference between two contacts on one III–V crystal was worse than predicting none, and so was that between two nitrides or other such compounds on Si or Ge. On Ge, counting a later comparison, six of the seven contacts that were calculated under 0.35 eV measure 0.49 to 0.60. The ordered alloys, InAs, GaSb, AlSb, AlP, BP, BAs, BeTe, CdSe, the polar faces of CdS, compound contacts on any of these but Si and Ge, hole barriers, interface energies and the effect of changing the face are unchecked.", "properties": {"electron barrier": {"bar": "missed, with an error in a change of 0.42 eV, against a bar of 0.40 and 1.50 for predicting no change, once two partly finished cases are counted", "least_change_taken_as_resolved": "0.45 eV"}}, "failed": {"a barrier's change between two contacts on one III–V crystal": "an error in a change of 0.22 eV, against a bar of 0.40 and 0.17 for predicting no change", "a barrier's change between two nitrides or other such compounds on Si or Ge": "an error in a change of 0.36 eV, against a bar of 0.40 and 0.26 for predicting no change"}}, "notes": ["every interface is clean and at 0 K; the search lets the outer 3 to 4 Å of each crystal mix, which for a reactive metal can take up most or all of the contact, as that may be only 11 Å thick", "the search is short and can miss the lowest arrangement, and the barriers have no image lowering or band bending", "the k-mesh is shifted to leave out the zone's centre, so states at a band's very edge aren't sampled; a negative barrier means that the Fermi level lies in the band, and its size is rough", "VASP supplied the band edges' small steps from the k-mesh to the true extrema, and the spin–orbit shift", "the two mixed elements' chemical potentials differ as the energies of formation of CdSe and CdTe do, or as nearly as the contact allows", "Cd₂SeTe is an ordered crystal, which stands for the alloy with equal parts", "a parent compound's calculated gap is 0.2 to 0.4 eV too narrow, so this crystal's is probably narrower than the real alloy's"], "caution": "Some of these results are doubtful; see the notes after them.", "electron_barrier_eV": -0.09, "hole_barrier_eV": 1.18, "hse06_band_gap_eV": 1.1, "interface_energy_J_per_m2": -0.76, "interface_energy_with_no_reservoir_J_per_m2": -0.38, "values_are": "means over the cells", "cells_without_a_result": 0, "barrier_standard_error_eV": 0.2, "barrier_standard_error_is": "from the difference between a cell's two interfaces", "chemical_potentials_against_the_elements_eV": {"Cd": -0.55, "Se": -0.95, "Te": -0.55, "Ti": 0.0}, "cells": [{"contact_face": "(10-10)", "contact_strains_percent": [2.2, -3.0], "area_angstrom2": 81.0, "formula": "Cd32Se23Te16Ti64", "electron_barrier_eV": -0.09, "hole_barrier_eV": 1.18, "interface_energy_J_per_m2": -0.76, "rough_electron_barriers_at_the_semiconductors_upper_and_lower_faces_from_the_field_in_its_middle_eV": [-0.28, 0.11], "depth_of_the_deepest_atom_whose_bonding_differs_from_the_bulks_angstrom": 4.6, "k_mesh": [4, 4, 1], "largest_force_eV_per_angstrom": 0.087, "relaxation_settled": true, "thickest_mixed_layer_angstrom": 1.9, "contact_atoms": 64, "contact_atoms_over_3.6_angstrom_from_the_semiconductors": 34, "structure_from_the_learned_potential": {"lattice_angstrom": [[9.0, 0.0, 0.0], [0.0, 9.002, 0.0], [1.141, 3.256, 40.396]], "species": ["Ti", "Ti", "Ti", "Ti", "Ti", "Ti", "Ti", "Ti", "Ti", "Ti", "Ti", "Ti", "Se", "Se", "Se", "Ti", "Se", "Ti", "Se", "Se", "Ti", "Cd", "Cd", "Cd", "Cd", "Te", "Te", "Te", "Te", "Cd", "Cd", "Cd", "Cd", "Se", "Se", "Se", "Se", "Cd", "Cd", "Cd", "Cd", "Te", "Te", "Te", "Te", "Cd", "Cd", "Cd", "Cd", "Se", "Se", "Se", "Se", "Cd", "Cd", "Cd", "Cd", "Te", "Te", "Te", "Te", "Cd", "Cd", "Cd", "Cd", "Se", "Se", "Se", "Se", "Cd", "Cd", "Cd", "Cd", "Te", "Te", "Te", "Te", "Cd", "Cd", "Cd", "Cd", "Ti", "Ti", "Se", "Se", "Se", "Se", "Ti", "Ti", "Ti", "Ti", "Ti", "Se", "Ti", "Ti", "Ti", "Ti", "Ti", "Ti", "Ti", "Ti", "Ti", "Ti", "Ti", "Ti", "Ti", "Ti", "Ti", "Ti", "Ti", "Ti", "Ti", "Ti", "Ti", "Ti", "Ti", "Ti", "Ti", "Ti", "Ti", "Ti", "Ti", "Ti", "Ti", "Ti", "Ti", "Ti", "Ti", "Ti", "Ti", "Ti", "Ti", "Ti", "Ti", "Ti"], "cartesian_positions_angstrom": [[1.606, 5.747, -17.914], [4.666, 5.712, -17.552], [1.569, 0.93, -17.608], [7.724, 5.404, -17.652], [4.65, 1.204, -17.573], [7.648, 1.247, -17.902], [0.785, 3.49, -16.194], [3.799, 3.546, -16.02], [2.454, 7.499, -16.025], [6.696, 2.992, -16.037], [8.343, 7.977, -16.223], [5.223, 8.096, -15.817], [9.405, 5.854, -15.52], [8.828, 1.307, -15.491], [4.948, 1.504, -14.895], [2.455, 0.96, -14.974], [4.178, 5.888, -14.948], [6.722, 5.448, -15.037], [2.17, 3.39, -13.988], [6.989, 7.853, -14.061], [4.751, 3.746, -13.548], [2.12, 7.789, -12.982], [7.751, 3.377, -13.216], [2.312, 1.445, -11.991], [6.66, 5.932, -12.118], [4.828, 2.335, -11.042], [9.147, 6.635, -11.019], [4.222, 6.719, -11.006], [-0.139, 2.18, -10.893], [4.526, 8.944, -9.32], [4.47, 4.511, -9.239], [8.921, 8.813, -9.274], [0.077, 4.454, -9.238], [6.709, 8.991, -7.801], [6.766, 4.515, -7.823], [2.24, 0.015, -7.863], [2.273, 4.484, -7.75], [6.75, 6.751, -6.324], [6.75, 2.25, -6.324], [2.25, 6.751, -6.324], [2.25, 2.25, -6.324], [0.0, 6.751, -4.631], [0.0, 2.25, -4.631], [4.5, 6.751, -4.631], [4.5, 2.25, -4.631], [0.0, 0.0, -2.94], [0.0, 4.501, -2.94], [4.5, 0.0, -2.94], [4.5, 4.501, -2.94], [6.75, 9.002, -1.47], [6.75, 4.501, -1.47], [2.25, 0.0, -1.47], [2.25, 4.501, -1.47], [6.75, 6.751, 0.0], [6.75, 2.25, 0.0], [2.25, 6.751, 0.0], [2.25, 2.25, 0.0], [0.0, 6.751, 1.693], [0.0, 2.25, 1.693], [4.5, 6.751, 1.693], [4.5, 2.25, 1.693], [0.0, 0.0, 3.384], [0.0, 4.501, 3.384], [4.5, 0.0, 3.384], [4.5, 4.501, 3.384], [6.75, 9.002, 4.854], [6.75, 4.501, 4.854], [2.25, 0.0, 4.854], [2.25, 4.501, 4.854], [6.75, 6.751, 6.324], [6.75, 2.25, 6.324], [2.25, 6.751, 6.324], [2.25, 2.25, 6.324], [-0.036, 6.692, 8.195], [0.025, 2.283, 7.985], [4.484, 6.781, 7.915], [4.521, 2.447, 8.102], [1.092, 4.328, 9.664], [4.602, 8.99, 9.574], [8.898, 0.185, 9.787], [4.256, 4.862, 9.923], [8.741, 6.672, 11.206], [4.583, 2.346, 11.198], [7.116, 2.401, 11.405], [6.11, 6.932, 11.415], [2.449, 7.001, 11.497], [2.122, 1.795, 11.622], [2.543, 4.398, 12.246], [7.172, 9.058, 12.258], [6.37, 4.6, 12.333], [4.119, 8.88, 12.377], [0.889, 8.76, 12.579], [8.964, 4.759, 12.895], [8.853, 2.266, 13.51], [5.775, 2.141, 13.753], [2.89, 2.046, 14.071], [2.831, 6.84, 14.039], [5.843, 6.868, 14.026], [8.748, 6.87, 14.272], [4.41, 4.482, 14.53], [1.584, 4.491, 14.933], [7.458, 0.192, 14.915], [7.272, 4.37, 14.983], [4.488, 8.942, 15.106], [1.307, 8.97, 15.134], [1.366, 6.686, 16.719], [1.046, 2.264, 16.402], [7.159, 6.808, 16.554], [7.264, 2.153, 16.72], [4.205, 6.564, 16.582], [4.44, 2.351, 16.391], [8.825, 8.872, 17.58], [8.749, 4.55, 17.379], [5.657, 8.904, 17.63], [5.877, 4.468, 17.529], [2.832, 9.142, 17.426], [2.757, 4.276, 17.554], [8.631, 6.604, 19.334], [8.954, 2.256, 19.016], [5.844, 6.654, 19.199], [5.644, 2.192, 19.091], [2.815, 6.747, 19.082], [2.876, 2.09, 19.384], [7.309, 9.063, 20.091], [7.203, 4.262, 20.172], [4.432, 8.833, 20.219], [4.255, 4.475, 20.134], [1.196, 8.881, 20.041], [1.392, 4.453, 19.995], [7.01, 6.684, 21.73], [7.457, 2.088, 22.026], [4.07, 6.584, 21.921], [4.559, 2.176, 21.752], [1.327, 6.633, 21.576], [1.168, 2.165, 21.558]]}, "structure_relaxed_in_r2scan": {"lattice_angstrom": [[9.0, 0.0, 0.0], [0.0, 9.002, 0.0], [1.142, 3.27, 40.361]], "species": ["Ti", "Ti", "Ti", "Ti", "Ti", "Ti", "Ti", "Ti", "Ti", "Ti", "Ti", "Ti", "Se", "Se", "Se", "Ti", "Se", "Ti", "Se", "Se", "Ti", "Cd", "Cd", "Cd", "Cd", "Te", "Te", "Te", "Te", "Cd", "Cd", "Cd", "Cd", "Se", "Se", "Se", "Se", "Cd", "Cd", "Cd", "Cd", "Te", "Te", "Te", "Te", "Cd", "Cd", "Cd", "Cd", "Se", "Se", "Se", "Se", "Cd", "Cd", "Cd", "Cd", "Te", "Te", "Te", "Te", "Cd", "Cd", "Cd", "Cd", "Se", "Se", "Se", "Se", "Cd", "Cd", "Cd", "Cd", "Te", "Te", "Te", "Te", "Cd", "Cd", "Cd", "Cd", "Ti", "Ti", "Se", "Se", "Se", "Se", "Ti", "Ti", "Ti", "Ti", "Ti", "Se", "Ti", "Ti", "Ti", "Ti", "Ti", "Ti", "Ti", "Ti", "Ti", "Ti", "Ti", "Ti", "Ti", "Ti", "Ti", "Ti", "Ti", "Ti", "Ti", "Ti", "Ti", "Ti", "Ti", "Ti", "Ti", "Ti", "Ti", "Ti", "Ti", "Ti", "Ti", "Ti", "Ti", "Ti", "Ti", "Ti", "Ti", "Ti", "Ti", "Ti", "Ti", "Ti"], "cartesian_positions_angstrom": [[1.574, 5.692, -17.881], [4.603, 5.682, -17.603], [1.548, 0.972, -17.567], [7.686, 5.427, -17.579], [4.626, 1.209, -17.606], [7.618, 1.184, -17.88], [0.775, 3.494, -16.168], [3.784, 3.54, -16.035], [2.418, 7.538, -16.055], [6.725, 3.037, -16.038], [8.327, 7.968, -16.215], [5.216, 8.114, -15.86], [9.38, 5.854, -15.452], [8.836, 1.295, -15.481], [4.977, 1.517, -14.917], [2.484, 0.945, -14.956], [4.169, 5.904, -14.998], [6.702, 5.462, -14.997], [2.188, 3.38, -13.954], [6.956, 7.862, -14.051], [4.772, 3.797, -13.567], [2.132, 7.793, -12.999], [7.718, 3.392, -13.17], [2.373, 1.424, -11.966], [6.622, 5.918, -12.089], [4.902, 2.327, -11.042], [9.128, 6.665, -11.0], [4.18, 6.695, -10.973], [-0.081, 2.209, -10.865], [4.526, 8.951, -9.333], [4.485, 4.476, -9.238], [8.918, 8.84, -9.259], [0.088, 4.487, -9.221], [6.704, 8.992, -7.78], [6.776, 4.515, -7.793], [2.244, 0.016, -7.837], [2.288, 4.484, -7.731], [6.75, 6.751, -6.324], [6.75, 2.25, -6.324], [2.25, 6.751, -6.324], [2.25, 2.25, -6.324], [0.0, 6.751, -4.631], [0.0, 2.25, -4.631], [4.5, 6.751, -4.631], [4.5, 2.25, -4.631], [0.0, 0.0, -2.94], [0.0, 4.501, -2.94], [4.5, 0.0, -2.94], [4.5, 4.501, -2.94], [6.75, 9.002, -1.47], [6.75, 4.501, -1.47], [2.25, 0.0, -1.47], [2.25, 4.501, -1.47], [6.75, 6.751, 0.0], [6.75, 2.25, 0.0], [2.25, 6.751, 0.0], [2.25, 2.25, 0.0], [0.0, 6.751, 1.693], [0.0, 2.25, 1.693], [4.5, 6.751, 1.693], [4.5, 2.25, 1.693], [0.0, 0.0, 3.384], [0.0, 4.501, 3.384], [4.5, 0.0, 3.384], [4.5, 4.501, 3.384], [6.75, 9.002, 4.854], [6.75, 4.501, 4.854], [2.25, 0.0, 4.854], [2.25, 4.501, 4.854], [6.75, 6.751, 6.324], [6.75, 2.25, 6.324], [2.25, 6.751, 6.324], [2.25, 2.25, 6.324], [-0.017, 6.646, 8.144], [0.024, 2.276, 7.999], [4.494, 6.821, 7.94], [4.524, 2.48, 8.06], [1.202, 4.274, 9.686], [4.668, 9.035, 9.614], [8.862, 0.154, 9.792], [4.242, 4.878, 9.95], [8.837, 6.605, 11.127], [4.546, 2.382, 11.214], [7.066, 2.417, 11.412], [6.234, 6.825, 11.396], [2.439, 7.029, 11.525], [2.076, 1.802, 11.653], [2.593, 4.431, 12.301], [7.023, 9.062, 12.212], [6.302, 4.574, 12.403], [4.004, 8.973, 12.4], [0.766, 8.775, 12.595], [8.96, 4.756, 12.893], [8.711, 2.242, 13.538], [5.696, 2.153, 13.783], [2.805, 2.07, 14.114], [2.801, 6.853, 14.076], [5.766, 6.874, 14.038], [8.63, 6.867, 14.214], [4.359, 4.477, 14.567], [1.534, 4.478, 14.934], [7.346, 0.146, 14.866], [7.23, 4.423, 14.987], [4.365, 8.956, 15.076], [1.173, 8.996, 15.113], [1.329, 6.689, 16.689], [1.087, 2.243, 16.531], [7.168, 6.829, 16.565], [7.254, 2.138, 16.645], [4.2, 6.549, 16.636], [4.348, 2.343, 16.471], [8.799, 8.884, 17.594], [8.705, 4.536, 17.375], [5.628, 8.934, 17.56], [5.882, 4.456, 17.501], [2.803, 9.046, 17.39], [2.712, 4.333, 17.535], [8.657, 6.596, 19.263], [8.79, 2.297, 19.078], [5.798, 6.676, 19.179], [5.662, 2.205, 19.142], [2.733, 6.785, 19.09], [2.802, 2.085, 19.252], [7.258, 9.023, 20.013], [7.177, 4.34, 20.159], [4.33, 8.87, 20.154], [4.208, 4.475, 19.998], [1.112, 8.93, 20.028], [1.373, 4.451, 19.98], [7.094, 6.723, 21.7], [7.366, 2.103, 21.898], [4.117, 6.601, 21.812], [4.428, 2.23, 21.723], [1.286, 6.66, 21.595], [1.191, 2.193, 21.575]]}}], "notes_on_the_results": {"notes": ["in cell 1 the two interfaces together are rich in the semiconductor's anions, as the search could choose among a face's endings and add atoms; a real contact with fewer to draw on could have another barrier", "at electron barriers under 0.14 eV the Fermi level is inside r²SCAN's own conduction band, whose electrons may hold the barrier up", "in its cell the two crystals have mixed, so the interface isn't abrupt: the barrier there is that of the mixed layer found, and not of the contact's own crystal and face, and the interface energy includes the heat of that reaction, as far as this thin cell and short search let it go", "the search could add or remove atoms at the chemical potentials given, as if from a reservoir, and the interface energy includes what that gained; had the two crystals been their only source, with pure elements left over or the alloy's proportions shifted, the same cells would give −0.38 J/m², or less if those elements reacted in turn", "along (001) this ordered alloy is a stack of pure planes, and the search tried only three of each face's four endings, so which parent compound's layer meets the contact, and a surplus of up to a plane, may come from that limit or from only a slight preference"]}, "run_times": ["structure search with the learned potential PET-MAD, 2 runs (135 to 185 atoms): 495 to 1,391 s each on 16 vCPUs (AMD EPYC, Intel Xeon).", "r²SCAN relaxation in our DFT code (135 atoms): 496 s on 16 vCPUs (AMD EPYC).", "r²SCAN single point in our DFT code (135 atoms): 744 s on 60 vCPUs (Intel Xeon)."]}